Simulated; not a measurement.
{"material": "amorphous Si₀.₉Al₀.₁O₁.₉₅ on monolayer WS₂", "family": "amorphous insulators on monolayer channels", "design": {"channel": "WS2", "host": "Si", "guest": "Al", "share": 0.1, "nitrogen": 0}, "what": "one periodic stack of amorphous Si₀.₉Al₀.₁O₁.₉₅ and monolayer WS₂, with two interfaces", "formula": "Al4W12H8O88S24Si39", "method": "A stack is periodic, with one perfect trigonal prismatic sheet of 12 formula units between the two faces of a film of the insulator. The film was melted and quenched alone by the learned potential PET-MAD, with every mass set to 25 u, and four hydrogens on each face, which extra anions balance (two H₂O in an oxide). Restraints kept it within 21 Å, the anions apart, and each hydrogen on an anion near its face. That potential, with D3's dispersion, laid the sheet on the film and set the stack's height. Then r²SCAN+rVV10 relaxed its atoms for up to about eight steps at Γ, and r²SCAN at one other k-point lined up the sheet and the film's middle by the potentials at their atoms. The insulator's edges are medians over 6 cells of the glass alone, which PET-MAD quenched and r²SCAN relaxed. They are from PBE0 with 1/ε∞ of exact exchange, in one snapshot of PET-MAD's zero-point and 300 K vibrations. The sheet is cut from the 2H crystal, as r²SCAN+rVV10 relaxes that. Its edges are the free sheet's in HSE06, each moved as spin–orbit coupling moves r²SCAN's. The code is our DFT code, but for the crystal, the spin–orbit shifts and the glass's ε∞, which are VASP's.", "check_against_measurements": {"summary": "This method failed its check, against 20 barriers for holes by photoemission on MoS₂ and WS₂ of one or more layers. A change of insulator was 1.31 eV off (root mean square), where 0.5 was allowed and predicting no change gives 1.28. The values were 1.0 eV off, and the worst, one each of TiO₂ and ZnO, 2.5 eV. Three changes of channel on silica were 0.95 eV off, against 0.57. Six conduction edges by internal photoemission were from 0.4 eV too low to 1.4 eV too high. These figures are from before hydrogen was tethered to the anions in the melt. The channel's gap, which the barrier for electrons subtracts, is unchecked, as are the density, the permittivity and the bonds.", "properties": {}}, "caveats": ["The barriers rest on the dipoles of the film's faces, which the potential and the assumed amount of hydrogen set, and the standard errors leave that out. The potential feels no long-range field, and nothing keeps a film unpolarised. So a stack's barriers are for the film's middle, between faces whose own can differ by 2 eV. An insulator that is grown on a sheet may meet it quite differently, and its screening of the sheet's gap isn't included.", "A stack has a gap if r²SCAN gives it over 0.3 eV at its one k-point. The others are averaged in, and the mean is unsound if they are the majority.", "By our own rule, a cell is partly crystallised if its cations' strongest Bragg peak is over half a perfect crystal's. Glassy ones have 0.15 to 0.4 of it, and some lie between.", "The hybrid's gaps of these glasses can miss those of real films by about 2 eV either way. Silica's is 9.9 eV against a measured 8.9 (Afanas'ev and Stesmans, 2000).", "The quick quench leaves defects in some films, such as molecules of water, or silicon with under four anions."], "against_photoemission": "This very pair wasn't compared. In the check's SiO₂ on monolayer WS₂, the barrier for holes is 0.97 eV above one group's measured value. In the check's SiO₂ on multilayer WS₂, the insulator's conduction edge over the channel's valence edge is 0.59 eV above one group's measured value, and the barrier for holes is 0.85 eV above one group's measured value. This design may miss by another amount.", "this_stack": {"electron_barrier_ev": 4.395, "hole_barrier_ev": 2.83, "r2scan_gap_at_one_k_point_ev": 0.118}, "mean_of_all_stacks": {"electron_barrier_ev": 2.832, "hole_barrier_ev": 4.398, "percent_with_a_gap": 87.5}, "partly_crystallised": false, "strongest_bragg_peak_of_the_cations": 0.192, "closest_pair_across_without_hydrogen": {"atoms": "S–O", "angstrom": 2.64}, "hydrogens_on_no_anion": 0, "oxygens_with_two_or_more_hydrogens": 1, "silicons_with_under_four_anions": 1, "quench_ps": 13.8, "structure_from_learned_potential": {"lattice_angstrom": [[10.97, 0.0, 0.0], [-5.485, 9.5, 0.0], [0.0, 0.0, 25.985]], "sites_fractional": [["W", 0.1367, 0.6357, 0.0569], ["S", 0.8027, 0.3021, 0.9974], ["S", 0.8029, 0.3031, 0.1175], ["W", 0.3033, 0.9694, 0.0567], ["S", 0.9698, 0.6363, 0.9971], ["S", 0.9701, 0.6353, 0.1169], ["W", 0.1367, 0.1367, 0.0574], ["S", 0.8037, 0.8033, 0.9975], ["S", 0.8039, 0.8032, 0.1177], ["W", 0.3031, 0.4694, 0.0577], ["S", 0.9696, 0.1355, 0.9975], ["S", 0.9695, 0.1365, 0.1175], ["W", 0.4694, 0.8022, 0.0572], ["S", 0.1367, 0.4686, 0.9972], ["S", 0.1355, 0.4694, 0.1173], ["W", 0.4694, 0.3021, 0.0577], ["S", 0.1359, 0.9695, 0.9979], ["S", 0.1378, 0.9706, 0.1169], ["W", 0.6368, 0.636, 0.0576], ["S", 0.3034, 0.3032, 0.9978], ["S", 0.3029, 0.3027, 0.1178], ["W", 0.8027, 0.9691, 0.0577], ["S", 0.4699, 0.6351, 0.9974], ["S", 0.4699, 0.6363, 0.1177], ["W", 0.636, 0.1358, 0.0579], ["S", 0.3033, 0.8027, 0.9967], ["S", 0.3023, 0.8031, 0.1171], ["W", 0.803, 0.469, 0.0573], ["S", 0.4713, 0.1368, 0.9974], ["S", 0.4682, 0.1347, 0.1169], ["W", 0.9697, 0.8025, 0.0575], ["S", 0.6357, 0.4685, 0.9975], ["S", 0.6369, 0.4686, 0.1178], ["W", 0.9696, 0.3025, 0.0574], ["S", 0.6368, 0.97, 0.9974], ["S", 0.6351, 0.9687, 0.1175], ["Si", 0.8478, 0.7814, 0.5797], ["O", 0.2084, 0.5923, 0.7433], ["O", 0.9133, 0.3512, 0.4959], ["Si", 0.1287, 0.5029, 0.3831], ["O", 0.3298, 0.6291, 0.5776], ["Si", 0.9623, 0.717, 0.7516], ["O", 0.2797, 0.7956, 0.4441], ["O", 0.9312, 0.7187, 0.3048], ["O", 0.5779, 0.816, 0.8234], ["O", 0.9917, 0.2874, 0.6821], ["Si", 0.6081, 0.5352, 0.6268], ["O", 0.5397, 0.8788, 0.4199], ["O", 0.8863, 0.8597, 0.6383], ["Si", 0.1828, 0.1352, 0.4767], ["Si", 0.7348, 0.4499, 0.7081], ["O", 0.1369, 0.2, 0.6308], ["O", 0.2056, 0.8568, 0.2743], ["O", 0.1151, 0.85, 0.3897], ["O", 0.7145, 0.1855, 0.6678], ["Si", 0.2428, 0.1593, 0.7678], ["O", 0.6369, 0.333, 0.7496], ["Si", 0.6499, 0.0456, 0.7029], ["O", 0.9385, 0.1311, 0.4814], ["Si", 0.4536, 0.5948, 0.5583], ["O", 0.045, 0.3484, 0.411], ["Si", 0.4526, 0.1614, 0.4978], ["Si", 0.4431, 0.7653, 0.6133], ["Si", 0.6267, 0.0244, 0.453], ["Si", 0.5834, 0.6972, 0.7884], ["O", 0.9616, 0.8397, 0.7856], ["Si", 0.0883, 0.7308, 0.5387], ["Si", 0.3563, 0.9503, 0.3022], ["O", 0.6157, 0.3689, 0.849], ["O", 0.3084, 0.1327, 0.9083], ["Si", 0.1906, 0.6776, 0.7907], ["O", 0.0804, 0.0693, 0.233], ["Si", 0.0439, 0.7454, 0.2601], ["Si", 0.5816, 0.4895, 0.3533], ["O", 0.8393, 0.8684, 0.5316], ["O", 0.0518, 0.5874, 0.404], ["O", 0.3641, 0.0957, 0.321], ["O", 0.7535, 0.096, 0.2191], ["O", 0.15, 0.1984, 0.7306], ["Si", 0.1171, 0.7412, 0.4301], ["O", 0.0599, 0.5773, 0.5523], ["Si", 0.1366, 0.2834, 0.682], ["O", 0.6389, 0.4244, 0.6571], ["O", 0.5139, 0.3692, 0.3096], ["O", 0.888, 0.3526, 0.599], ["Si", 0.0798, 0.1225, 0.2922], ["Si", 0.6299, 0.1316, 0.2432], ["O", 0.718, 0.812, 0.7516], ["Si", 0.0246, 0.929, 0.3883], ["Al", 0.729, 0.8176, 0.6823], ["Si", 0.8062, 0.6826, 0.3451], ["Si", 0.334, 0.5876, 0.7128], ["O", 0.5736, 0.753, 0.5852], ["O", 0.4471, 0.9126, 0.6082], ["O", 0.9972, 0.7983, 0.2095], ["O", 0.7655, 0.1507, 0.4238], ["O", 0.4444, 0.1192, 0.5589], ["O", 0.5931, 0.2216, 0.2057], ["O", 0.6721, 0.9341, 0.6697], ["O", 0.1299, 0.1178, 0.5374], ["O", 0.3921, 0.2909, 0.7873], ["Al", 0.7355, 0.956, 0.7971], ["O", 0.9482, 0.1482, 0.2976], ["Si", 0.696, 0.539, 0.8617], ["O", 0.4635, 0.5641, 0.4999], ["O", 0.8998, 0.0983, 0.5773], ["Si", 0.8682, 0.2061, 0.2618], ["O", 0.4802, 0.1114, 0.8046], ["Si", 0.9186, 0.25, 0.4505], ["O", 0.0557, 0.0063, 0.3338], ["O", 0.369, 0.2083, 0.2291], ["Si", 0.099, 0.4986, 0.2609], ["Si", 0.0728, 0.1969, 0.5743], ["Si", 0.9932, 0.4089, 0.5505], ["O", 0.2418, 0.9775, 0.629], ["O", 0.279, 0.0494, 0.7394], ["O", 0.7325, 0.6189, 0.5831], ["O", 0.5316, 0.0911, 0.4678], ["O", 0.0466, 0.7809, 0.6993], ["O", 0.0355, 0.5982, 0.2459], ["O", 0.2702, 0.4395, 0.6833], ["O", 0.8003, 0.6014, 0.7373], ["O", 0.7427, 0.5252, 0.3704], ["O", 0.5159, 0.3258, 0.4891], ["O", 0.6214, 0.6432, 0.6702], ["O", 0.8737, 0.4431, 0.6918], ["Si", 0.8329, 0.0139, 0.5235], ["Si", 0.3784, 0.7835, 0.4001], ["O", 0.4033, 0.7148, 0.6726], ["O", 0.1062, 0.3542, 0.558], ["O", 0.1504, 0.0907, 0.8192], ["O", 0.2916, 0.0759, 0.4762], ["O", 0.2474, 0.8482, 0.5463], ["Si", 0.374, 0.2321, 0.2909], ["O", 0.0015, 0.78, 0.5799], ["O", 0.2376, 0.2522, 0.3028], ["Al", 0.068, 0.8732, 0.6445], ["O", 0.2986, 0.8445, 0.7849], ["O", 0.2563, 0.5666, 0.2362], ["O", 0.6207, 0.5955, 0.8217], ["O", 0.4853, 0.9975, 0.714], ["O", 0.6789, 0.9801, 0.5056], ["O", 0.2539, 0.2963, 0.462], ["Si", 0.9974, 0.954, 0.8308], ["O", 0.0623, 0.0301, 0.4365], ["O", 0.4886, 0.9913, 0.2638], ["O", 0.3, 0.6108, 0.3909], ["O", 0.6507, 0.6461, 0.3231], ["Si", 0.3872, 0.9975, 0.7596], ["O", 0.8605, 0.8078, 0.3875], ["O", 0.0308, 0.7327, 0.482], ["O", 0.993, 0.347, 0.2347], ["O", 0.4445, 0.598, 0.7561], ["Al", 0.4349, 0.4171, 0.4631], ["O", 0.8811, 0.0, 0.834], ["O", 0.218, 0.6286, 0.8465], ["O", 0.0299, 0.6452, 0.7878], ["O", 0.02, 0.8925, 0.8853], ["O", 0.7297, 0.0768, 0.7577], ["O", 0.4806, 0.464, 0.3997], ["Si", 0.8702, 0.3152, 0.6593], ["O", 0.4632, 0.4756, 0.5946], ["O", 0.7444, 0.2226, 0.2908], ["O", 0.1028, 0.475, 0.322], ["Si", 0.3465, 0.9713, 0.5871], ["Si", 0.5325, 0.2776, 0.7982], ["O", 0.3668, 0.8547, 0.3472], ["H", 0.1777, 0.1093, 0.2204], ["H", 0.0092, 0.8921, 0.2144], ["H", 0.4632, 0.2139, 0.2159], ["H", 0.3248, 0.5579, 0.2563], ["H", 0.9543, 0.7945, 0.8924], ["H", 0.3046, 0.1842, 0.8789], ["H", 0.2282, 0.0398, 0.903], ["H", 0.3159, 0.6786, 0.8563]]}, "structure_after_r2scan": {"lattice_angstrom": [[10.97, 0.0, 0.0], [-5.485, 9.5, 0.0], [0.0, 0.0, 25.985]], "sites_fractional": [["W", 0.1087, 0.6146, 0.0597], ["S", 0.774, 0.2793, 0.9993], ["S", 0.7747, 0.2805, 0.1199], ["W", 0.2735, 0.9472, 0.0597], ["S", 0.9406, 0.6124, 0.9993], ["S", 0.9406, 0.6123, 0.1198], ["W", 0.1091, 0.1152, 0.0596], ["S", 0.7751, 0.7801, 0.9998], ["S", 0.7754, 0.7798, 0.1202], ["W", 0.2724, 0.4461, 0.0602], ["S", 0.9404, 0.1121, 0.9995], ["S", 0.9404, 0.1126, 0.12], ["W", 0.4412, 0.7776, 0.0599], ["S", 0.107, 0.4462, 0.9997], ["S", 0.1063, 0.4465, 0.1197], ["W", 0.4409, 0.277, 0.0604], ["S", 0.1079, 0.9472, 0.9998], ["S", 0.1077, 0.9473, 0.1194], ["W", 0.6096, 0.6138, 0.0598], ["S", 0.2756, 0.2808, 0.0002], ["S", 0.274, 0.2802, 0.1205], ["W", 0.7723, 0.9459, 0.0601], ["S", 0.4409, 0.6118, 0.9998], ["S", 0.4416, 0.612, 0.1201], ["W", 0.6091, 0.1146, 0.0604], ["S", 0.2751, 0.7802, 0.9996], ["S", 0.2746, 0.78, 0.1199], ["W", 0.7728, 0.4459, 0.0597], ["S", 0.4426, 0.1129, 0.9998], ["S", 0.4419, 0.112, 0.1199], ["W", 0.9416, 0.7784, 0.0598], ["S", 0.6063, 0.4452, 0.9998], ["S", 0.6076, 0.4458, 0.1204], ["W", 0.9401, 0.2777, 0.0597], ["S", 0.6069, 0.9461, 0.9998], ["S", 0.6064, 0.9453, 0.1202], ["Si", 0.8589, 0.793, 0.5784], ["O", 0.2195, 0.604, 0.7438], ["O", 0.9177, 0.3579, 0.4949], ["Si", 0.1399, 0.5134, 0.3815], ["O", 0.3319, 0.6329, 0.5814], ["Si", 0.9781, 0.7321, 0.749], ["O", 0.297, 0.8036, 0.4438], ["O", 0.9466, 0.6844, 0.3094], ["O", 0.5926, 0.8295, 0.8241], ["O", 0.0043, 0.2985, 0.6815], ["Si", 0.62, 0.5477, 0.6267], ["O", 0.5547, 0.8875, 0.4181], ["O", 0.8996, 0.8712, 0.6372], ["Si", 0.1862, 0.1372, 0.4733], ["Si", 0.7504, 0.4644, 0.7078], ["O", 0.1517, 0.2172, 0.6278], ["O", 0.2087, 0.861, 0.2748], ["O", 0.1451, 0.8721, 0.3877], ["O", 0.7282, 0.2002, 0.6677], ["Si", 0.2556, 0.1707, 0.7655], ["O", 0.6559, 0.3488, 0.7504], ["Si", 0.665, 0.0598, 0.7024], ["O", 0.9477, 0.1409, 0.4793], ["Si", 0.4547, 0.5997, 0.5596], ["O", 0.0532, 0.3605, 0.4101], ["Si", 0.4574, 0.1664, 0.4952], ["Si", 0.4498, 0.7733, 0.6141], ["Si", 0.6362, 0.0344, 0.4513], ["Si", 0.5965, 0.7111, 0.7884], ["O", 0.981, 0.8621, 0.7795], ["Si", 0.0999, 0.7423, 0.5362], ["Si", 0.3588, 0.9538, 0.3031], ["O", 0.6188, 0.3771, 0.8493], ["O", 0.3087, 0.136, 0.9094], ["Si", 0.2032, 0.6915, 0.7906], ["O", 0.0621, 0.0589, 0.2339], ["Si", 0.0524, 0.7359, 0.261], ["Si", 0.5844, 0.488, 0.3533], ["O", 0.8483, 0.8801, 0.5308], ["O", 0.0677, 0.6038, 0.4011], ["O", 0.3645, 0.0971, 0.3236], ["O", 0.748, 0.1017, 0.2176], ["O", 0.1604, 0.205, 0.7276], ["Si", 0.1376, 0.7575, 0.4281], ["O", 0.069, 0.5876, 0.5486], ["Si", 0.1497, 0.2955, 0.6802], ["O", 0.6525, 0.4383, 0.6574], ["O", 0.4942, 0.3716, 0.3101], ["O", 0.9028, 0.366, 0.5984], ["Si", 0.0579, 0.1055, 0.294], ["Si", 0.6264, 0.1395, 0.2415], ["O", 0.73, 0.8245, 0.7514], ["Si", 0.0271, 0.9193, 0.3885], ["Al", 0.7432, 0.8313, 0.6818], ["Si", 0.8206, 0.6558, 0.3482], ["Si", 0.346, 0.5994, 0.7138], ["O", 0.577, 0.7609, 0.5836], ["O", 0.4551, 0.9214, 0.6089], ["O", 0.9873, 0.7854, 0.2147], ["O", 0.7744, 0.1602, 0.4216], ["O", 0.4549, 0.1264, 0.5561], ["O", 0.5873, 0.2295, 0.2042], ["O", 0.6897, 0.9499, 0.6693], ["O", 0.1394, 0.1284, 0.5346], ["O", 0.4059, 0.3043, 0.7832], ["Al", 0.749, 0.9689, 0.7966], ["O", 0.932, 0.1405, 0.2988], ["Si", 0.6911, 0.5426, 0.865], ["O", 0.4552, 0.563, 0.5012], ["O", 0.9115, 0.1113, 0.5757], ["Si", 0.8619, 0.2064, 0.2617], ["O", 0.4928, 0.1245, 0.8037], ["Si", 0.9262, 0.2601, 0.4491], ["O", 0.0205, 0.9779, 0.3323], ["O", 0.3528, 0.2027, 0.2321], ["Si", 0.111, 0.4938, 0.2587], ["Si", 0.0846, 0.2095, 0.5716], ["Si", 0.0027, 0.4193, 0.5485], ["O", 0.2522, 0.991, 0.6268], ["O", 0.2901, 0.0578, 0.7385], ["O", 0.7428, 0.6309, 0.5825], ["O", 0.5381, 0.0989, 0.4643], ["O", 0.0616, 0.787, 0.6959], ["O", 0.0664, 0.6054, 0.239], ["O", 0.2833, 0.4514, 0.6842], ["O", 0.8148, 0.6166, 0.7365], ["O", 0.7341, 0.4938, 0.3702], ["O", 0.5166, 0.3306, 0.4871], ["O", 0.6346, 0.6578, 0.6696], ["O", 0.8891, 0.4575, 0.6912], ["Si", 0.8425, 0.0263, 0.5223], ["Si", 0.393, 0.7898, 0.3991], ["O", 0.419, 0.7285, 0.6743], ["O", 0.1172, 0.3657, 0.554], ["O", 0.1655, 0.1071, 0.818], ["O", 0.2955, 0.0783, 0.4741], ["O", 0.2591, 0.8565, 0.5456], ["Si", 0.3593, 0.2261, 0.2943], ["O", 0.0119, 0.7905, 0.5775], ["O", 0.2157, 0.2313, 0.3076], ["Al", 0.0798, 0.8823, 0.6422], ["O", 0.3152, 0.8574, 0.7849], ["O", 0.2632, 0.5379, 0.2334], ["O", 0.6375, 0.6112, 0.8221], ["O", 0.4999, 0.0104, 0.7133], ["O", 0.6885, 0.9939, 0.5048], ["O", 0.2574, 0.2969, 0.4559], ["Si", 0.0128, 0.9673, 0.8276], ["O", 0.0618, 0.0281, 0.4344], ["O", 0.4871, 0.9995, 0.2622], ["O", 0.3117, 0.6171, 0.3897], ["O", 0.6762, 0.6436, 0.3236], ["Si", 0.401, 0.0095, 0.7587], ["O", 0.8789, 0.7731, 0.3939], ["O", 0.0486, 0.7503, 0.4791], ["O", 0.9922, 0.3432, 0.2352], ["O", 0.4561, 0.6096, 0.7576], ["Al", 0.4364, 0.4234, 0.4622], ["O", 0.8948, 0.0104, 0.8332], ["O", 0.2286, 0.6426, 0.8468], ["O", 0.0437, 0.6636, 0.7879], ["O", 0.0351, 0.8986, 0.8805], ["O", 0.7429, 0.0902, 0.7577], ["O", 0.4933, 0.4837, 0.4005], ["Si", 0.8844, 0.3288, 0.6587], ["O", 0.4729, 0.4853, 0.5958], ["O", 0.741, 0.2321, 0.2885], ["O", 0.1132, 0.4824, 0.3204], ["Si", 0.3572, 0.9812, 0.5859], ["Si", 0.5441, 0.2898, 0.7965], ["O", 0.3777, 0.8589, 0.346], ["H", 0.1599, 0.1006, 0.2221], ["H", 0.9979, 0.8784, 0.2204], ["H", 0.4449, 0.2139, 0.2178], ["H", 0.328, 0.5238, 0.254], ["H", 0.9693, 0.8004, 0.8866], ["H", 0.2864, 0.1845, 0.8833], ["H", 0.239, 0.0389, 0.9022], ["H", 0.3261, 0.6945, 0.8571]]}, "definitions": "The barrier for holes is the channel's valence edge less the insulator's, and that for electrons is the insulator's conduction edge less the channel's. By our own rule, the glass's valence edge passes over one filled level for every 20 anions, which in oxides usually puts it 0.2 to 0.7 eV under the highest, and with nitrogen can put it further. Its conduction edge passes over up to as many empty levels that are spread over fewer than ten atoms.", "run_times": ["r²SCAN and HSE06 on the channel in our DFT code, 2 runs (3 to 12 atoms): 22 to 28 s each on 16 vCPUs (AMD EPYC, Intel Xeon).", "melt, quench and vibrations of the glass with PET-MAD, 6 runs (118 atoms): 2,426 to 2,746 s each on 4 vCPUs (AMD EPYC).", "r²SCAN relaxation of the glass in our DFT code, 6 runs (118 atoms): 82 to 181 s each on 16 vCPUs (AMD EPYC, Intel Xeon).", "levels of the glass in our DFT code, once with HSE06 and twice with dielectric-dependent PBE0, 6 runs (118 atoms): 219 to 574 s each on 16 vCPUs (AMD EPYC, Intel Xeon).", "melt and quench of the film with PET-MAD, 16 runs (139 atoms): 1,039 to 2,662 s each on 4 vCPUs (AMD EPYC, Intel Xeon).", "relaxation of the sheet on the film with PET-MAD and D3, 16 runs (175 atoms): 372 to 1,192 s each on 4 vCPUs (AMD EPYC).", "r²SCAN+rVV10 relaxation of the stack in our DFT code, 16 runs (175 atoms): 63 to 124 s each on 16 vCPUs (AMD EPYC, Intel Xeon)."]}